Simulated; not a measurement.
{"formula": "ZnMoO4", "space_group": "P2_1/c", "property": "dielectric response", "method": {"name": "r²SCAN perturbation theory, at 0 K", "program": "dft", "known_error": "In our tests against measurements, in r²SCAN, electronic permittivities under 5, in transition metals' compounds, were typically 10% off (4 crystals), and static ones under 20 were 4% off (85, mostly measured at room temperature)."}, "notes": ["The indices and the reflectance, at normal incidence, hold well below the gap and above the vibrations, and the polarisability is by Clausius and Mossotti's relation. A single permittivity is a mean over directions, and the single index and the reflectance follow from the mean electronic permittivity. The principal indices are listed lowest first, and the birefringence is their spread.", "Tensors have x along a and y in the plane of a and b, and a Born tensor is that of the atom at its site's listed position, with a row for each direction of the field. An element's sites are numbered in the structure's order.", "The listed frequencies are harmonic, at Γ and transverse, with each degenerate set given once. Stability away from Γ wasn't calculated.", "The remaining notes are on the crystal's structure and ground state.", "In a wide-gap oxide of Ti, V, Nb, Ta, Mo or W, the gap in r²SCAN is typically 0 to 15% below the measured edge of absorption, by our tests."], "caution": "The crystal's structure or ground state is in some doubt; see the notes after the results.", "values": {"static_permittivity": 8.81, "electronic_permittivity": 3.69, "ionic_permittivity": 5.12, "refractive_index": 1.92, "principal_refractive_indices": [1.902, 1.913, 1.948], "birefringence": 0.046, "reflectance_below_the_gap": 0.099, "electronic_polarisability_Å3_per_formula_unit": 9.44, "static_permittivity_tensor": [[8.5, 0, -0.8], [0, 9.46, 0], [-0.8, 0, 8.47]], "electronic_permittivity_tensor": [[3.62, 0, -0.01], [0, 3.8, 0], [-0.01, 0, 3.65]], "born_charges_e": [{"site": "Zn", "mean": 2.73, "tensor": [[2.66, 0.14, -0.08], [-0.54, 2.87, -0.23], [-0.06, 0.31, 2.67]]}, {"site": "Mo", "mean": 4.3, "tensor": [[4.16, -0.21, 0], [-0.24, 4.5, -0.11], [-0.04, 0.05, 4.24]]}, {"site": "O1", "mean": -1.99, "tensor": [[-1.87, -1.22, 0.03], [-1.29, -2.72, -0.63], [-0.07, -0.64, -1.37]]}, {"site": "O2", "mean": -1.7, "tensor": [[-0.93, 0.17, -0.23], [0.13, -1.72, -1.1], [-0.13, -0.95, -2.46]]}, {"site": "O3", "mean": -1.64, "tensor": [[-1.26, -0.34, 0.89], [-0.68, -1.51, 0.95], [1.06, 0.83, -2.16]]}, {"site": "O4", "mean": -1.7, "tensor": [[-2.76, -1.04, -0.61], [-0.87, -1.41, -0.3], [-0.77, -0.58, -0.93]]}], "infrared_active_frequencies_cm-1": [82, 89, 100, 108, 131, 138, 167, 172, 173, 202, 210, 226, 230, 251, 268, 281, 312, 327, 341, 349, 350, 368, 371, 431, 436, 711, 736, 847, 850, 886, 910, 933, 940], "permittivity_that_each_adds": [0.0, 0.46, 0.0, 0.6, 0.69, 0.02, 0.3, 0.54, 0.06, 0.25, 0.02, 0.02, 0.08, 0.31, 0.17, 0.05, 0.05, 0.0, 0.04, 0.06, 0.05, 0.08, 0.0, 0.24, 0.01, 0.15, 0.26, 0.25, 0.14, 0.2, 0.01, 0.01, 0.0], "other_optical_frequencies_cm-1": [70, 76, 81, 102, 106, 109, 111, 123, 139, 155, 179, 193, 204, 204, 210, 225, 252, 279, 292, 312, 331, 336, 352, 359, 394, 402, 424, 436, 814, 822, 828, 837, 846, 936, 943, 949], "highest_polar_longitudinal_frequency_cm-1": 971}, "measured": ["Measured on ZnMoO4 (P2/c): highest zone-centre phonon 878 cm⁻¹ (powder, FT-Raman).", "Measured on ZnMoO4 (P-1): static permittivity 8.67 (ceramic, microwave frequency)."], "structure": {"cell": {"a": 5.243, "b": 8.404, "c": 8.27, "beta": 113.31}, "sites": [["Zn", "4e", 0.0808, 0.0358, 0.3351], ["Mo", "4e", 0.3553, 0.6967, 0.5675], ["O", "4e", 0.124, 0.6359, 0.0135], ["O", "4e", 0.251, 0.5705, 0.3807], ["O", "4e", 0.3197, 0.5979, 0.7446], ["O", "4e", 0.305, 0.23, 0.3696]], "relaxed_in": "r²SCAN", "starting_structure": "a calculated one from the Alexandria database"}, "ground_state": {"method": "r²SCAN", "program": "dft", "energy_above_hull_meV_per_atom": 0, "magnetic_order": "none"}, "notes_on_the_results": {"notes": ["Of the 5.12 that the ions add to the mean permittivity, 0.69 comes from the vibration at 131 cm⁻¹ (kinetic energy 57% Zn and 36% O), 0.60 from that at 108 cm⁻¹ (81% O and 17% Zn) and 0.54 from that at 172 cm⁻¹ (53% Zn, 28% O and 19% Mo). The lowest vibration that adds 0.1 or more is at 89 cm⁻¹ (49% Mo, 27% O and 24% Zn), and adds 0.46. The polar vibrations' mean frequency, weighted by what each adds and taken over inverse squares, is 159 cm⁻¹.", "The lowest optical vibration's kinetic energy is 52% O and 45% Mo, and the highest one's 83% O and 17% Mo.", "The structure's symmetry forbids piezoelectricity.", "The remaining notes are on the crystal's structure and ground state.", "The crystal's relaxation moved far from the starting structure."]}, "run_times": {"this_property": ["r²SCAN DFPT Γ-point phonons, permittivity and Born charges with their ground state (24 atoms, 36 k-points, further k-points of its own for the field's response): 46 s on 16 vCPUs (Intel Xeon)."]}}